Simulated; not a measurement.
{"formula": "SnSe", "space_group": "Pnma", "property": "point defect", "of": {"defect": "In on Sn's site"}, "method": {"name": "DD-RSH-CAM supercell at one k-point, with the atoms relaxed from where r²SCAN+rVV10 left them after a search in PBEsol, and corrected for its size, with r²SCAN+rVV10's changes of energy in a larger supercell of 96 atoms", "program": "VASP 6.6.1, with our DFT code for the band gap and the permittivities, our DFT code for the step to the valence-band top and the gap's change on relaxing, and pydefect 0.10.1 for the correction", "known_error": "Seventeen donors' levels were 0.19 eV from measured ones on average, but the six deeper than 0.1 eV were 0.4 off and the worst 1.7; those tests had no larger supercell and no relaxation in the hybrid. Any check of this hybrid's levels against measurement, here or in the notes, used r²SCAN's step from the supercell's highest filled level to the valence-band top. None was repeated with the hybrid's own step, which is used here. That step is calculated in our DFT code, and is taken to be the same in VASP."}, "notes": ["Charges from +1 to −1 were calculated, in a supercell of 48 atoms whose images lie 10.0 Å apart. There, at one mean-value k-point, away from Γ, VASP relaxed nine defect structures with PBEsol, and then, with r²SCAN+rVV10, the best at each charge that the defect held. A relaxation stops, often at its first step in the second functional, once it is predicted to gain under 4 meV more in the first or 8 meV in the second, and that gain is counted. One that runs out of steps may have up to 50 meV left. The size correction (after Kumagai and Oba) uses a static permittivity of 26 to 37 by axis.", "Only the nearest neighbours are listed, so longer bonds may be left out."], "caution": "Some of these results are doubtful; see the notes after them.", "structure": {"cell": {"a": 11.528, "b": 4.121, "c": 4.577}, "sites": [["Sn", "4c", 0.1179, 0.25, 0.1162], ["Se", "4c", 0.3536, 0.25, 0.0145]], "relaxed_in": "r²SCAN+rVV10", "starting_structure": "a calculated one from the Materials Project"}, "values": {"host_band_gap_eV": 0.97, "stable_charges": [0, -1], "further_charges_may_be_stable": true, "transition_levels": [{"charges": "0/-1", "above_valence_band_eV": null, "below_conduction_band_eV": null}]}, "ground_state": {"method": "r²SCAN+rVV10", "program": "our DFT code", "energy_above_hull_meV_per_atom": 0, "magnetic_order": "none"}, "notes_on_the_results": {"notes": ["VASP then relaxed the perfect cell and three of the defect's structures in DD-RSH-CAM, on the same lattice but without dispersion forces. The perfect cell's atoms moved by up to 0.02 Å, which gained 0.02 eV, and the defect's structures were given the same moves beforehand. The valence-band top is the perfect cell's highest level, moved by DD-RSH-CAM's own step from its k-point to the true top, and the gap of 1.0 eV is DD-RSH-CAM's by our DFT code. These values leave out spin–orbit coupling, which narrows the ground state's gap by 0.03 eV. The step from the perfect cell's highest filled level to the valence-band top is 0.12 eV, by two DD-RSH-CAM runs in our DFT code: the relaxed perfect supercell at its one k-point, and the crystal's own cell on a k-mesh, with its atoms given that part of the supercell's moves which keeps the crystal's symmetry. Having only one k-point shifts that level, usually downwards through the exact exchange, and counting the step from it cancels that error. DD-RSH-CAM's share of exact exchange falls from 100% at short range to 7% at long range, which is the inverse of the crystal's electronic permittivity, and is half way between at 0.4 Å.", "A carrier is widely spread in the hybrid. In so small a cell its exchange with itself and the size correction then make its level too deep, so that isn't settled. In our tests such acceptors came out 0.15 to 0.35 eV deeper than measured.", "A charge of +1 isn't counted, since its last carriers may belong to the host, and stay near the defect only in so small a cell. But it may be a real state of the defect.", "With r²SCAN+rVV10, VASP also relaxed the states that are stable or nearly so in a larger supercell, of 96 atoms whose images lie 14.7 Å apart, and corrected them likewise. That changed their energies by +0.17 eV at +1, +0.06 eV at 0 and −0.01 eV at −1. DD-RSH-CAM wasn't run in that cell, and its energies at those charges are given the same changes.", "As the Fermi level rises through the gap, the defect's charge seems to go from +1 to 0, then −1. (+1/0) isn't settled, and came out 0.17 eV above the valence-band top and 0.80 eV below the conduction-band bottom. (0/−1) isn't settled, and came out 0.28 eV above the valence-band top and 0.68 eV below the conduction-band bottom.", "Counting from the valence-band top, the study from r²SCAN+rVV10's energies, in HSE06's gap of 1.0 eV, has (0/−1) at 0.18 eV. That puts (0/−1) 0.86 eV below HSE06's conduction-band bottom.", "At a charge of −1, it has 6 Se at 2.90 to 3.46 Å and 2 Sn at 3.36 to 3.40 Å, where Sn had 6 Se at 2.75 to 3.48 Å and 1 Sn at 3.59 Å. At a charge of 0, with one unpaired electron, it has 4 Se at 2.79 to 3.38 Å, where Sn had 4 Se at 2.75 to 3.45 Å. At a charge of +1, it has 4 Se at 2.60 to 3.11 Å, where Sn had 3 Se at 2.76 Å, and lies 0.5 Å off the site.", "The defect's own relaxation in DD-RSH-CAM gained 0.05 eV at +1, 0.01 eV at 0 and 0.01 eV at −1. At a charge of 0 a carrier has a wide orbital, which in so small a cell gains up to 0.12 eV too much by exchange with itself, so it may be bound that much less.", "The following capture's numbers are only for information, and aren't settled, since its level isn't. At a charge of 0 the defect can capture an electron from the conduction-band bottom, which frees 0.68 eV. The atoms then move, by 2.8 amu^½ Å in mass-weighted distance, and give 0.16 eV to phonons, so the emission peaks at 0.52 eV. Of that relaxation, 0.05 eV is the correction for the cell's size, mostly for the ions' polarisation beyond it. The motion and its forces are only those within the cell. By the forces that set off that motion, the phonons' mean energy is 16 meV, and so the Huang–Rhys factor is 10. That makes the band 0.12 eV wide at half its height in the cold, and 0.22 eV at 300 K. The two states' parabolas cross 0.42 eV up, which is the classical barrier to capture without light. Any error in DD-RSH-CAM's gap passes into these energies.", "The remaining notes are on the crystal's structure and ground state.", "At its size, the gap in r²SCAN+rVV10 is typically 20 to 40% too narrow, by our tests, and can be under half the real one."]}, "run_times": {"this_property": ["Our DFT code, r²SCAN DFPT permittivity and Born charges with their ground state (8 atoms, 100 k-points, 440-point k-mesh for the density and further k-points of its own for the field's response): 3.3 min on 4 vCPUs (AMD EPYC 9R45).", "Our DFT code, RPA@r²SCAN dielectric matrix at one q-point with its ground state (8 atoms, 4 k-points, 907 empty bands, 150 eV screening cutoff): 13 s on 16 vCPUs (AMD EPYC).", "Our DFT code, DD-RSH-CAM single point (8 atoms, 72 k-points): 66 s on 16 vCPUs (AMD EPYC).", "Our DFT code, DD-RSH-CAM's screened stand-in single point with band energies (8 atoms, 72 k-points, bands at 7 k-points): 84 s on 16 vCPUs (AMD EPYC).", "Our DFT code, r²SCAN single point, 2 runs (8 atoms): 13 s (192 k-points) and 19 s (48 k-points) on 4 vCPUs.", "Our DFT code, r²SCAN single point with band energies, 4 runs (8 atoms): from 7 s (96 k-points, bands at 4 k-points) to 11 s (48 k-points, bands at 50 k-points) on 4 vCPUs, summing to 35 s.", "Our DFT code, HSE06 single point with band energies (8 atoms, 72 k-points, bands at 7 k-points): 93 s on 16 vCPUs (AMD EPYC).", "Our DFT code, r²SCAN DFPT Γ-point phonons, permittivity and Born charges with their ground state (8 atoms, 100 k-points, 440-point k-mesh for the density and further k-points of its own for the field's response): 1.7 min on 16 vCPUs (AMD EPYC).", "pydefect, finite-size charge corrections, 14 runs: 2 to 3 s each on 4 vCPUs, summing to 31 s.", "Our DFT code, DD-RSH-CAM single point of the perfect supercell for the step to the valence-band top (48 atoms, 1 k-point): 20 s on 16 vCPUs (Intel Xeon).", "Our DFT code, DD-RSH-CAM single point with band edges, on the relaxed atoms, for the step to the valence-band top (8 atoms, 108 k-points): 14 s on 16 vCPUs (Intel Xeon).", "Our DFT code, DD-RSH-CAM single point with band edges for the step to the valence-band top (8 atoms, 108 k-points): 13 s on 16 vCPUs (Intel Xeon).", "Its runs, timed or not, include those on the perfect crystal, and the semilocal search for the defect's structures."]}}